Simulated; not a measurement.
{"formula": "Pd5ZnAl4", "space_group": "P4/mmm", "property": "Bader charges", "method": {"name": "r²SCAN, with Bader's analysis of the density", "program": "our DFT code", "known_error": "In our tests on over 100 crystals, our DFT code's and VASP's mean charges of an element differed by 0.01 e in the median, and by about 0.3 e at most, in perchlorates, where our DFT code's match a calculation with all the electrons."}, "notes": ["Sites are numbered by element in the order of the structure's list, and are given only where an element's atoms differ by 0.05 e or more.", "A Bader charge is not an oxidation state: in a salt it's usually smaller, and in an alloy it also counts how the atoms share the space.", "Our own script averages the atoms' charges, and gives any maximum of the density on a bond between two like atoms of a non-metal or metalloid to those atoms.", "Electrons between the atoms, as in an electride, count as an atom's unless the density has a maximum there."], "values": {"mean_charges_e": {"Pd": -1.56, "Zn": 0.43, "Al": 1.85}, "charges_of_unlike_sites_e": {"Pd1": -1.81, "Pd2": -1.78, "Pd3": -1.22}, "mean_basin_volumes_Å3": {"Pd": 20.8, "Zn": 11.6, "Al": 6.5}}, "structure": {"cell": {"a": 3.046, "c": 15.249}, "sites": [["Pd", "1a", 0, 0, 0], ["Pd", "2g", 0, 0, 0.2004], ["Pd", "2g", 0, 0, 0.3973], ["Zn", "1d", 0.5, 0.5, 0.5], ["Al", "2h", 0.5, 0.5, 0.1004], ["Al", "2h", 0.5, 0.5, 0.3017]], "relaxed_in": "r²SCAN", "starting_structure": "a calculated one from the Alexandria database"}, "ground_state": {"method": "r²SCAN", "program": "our DFT code", "energy_above_hull_meV_per_atom": 22, "magnetic_order": "none"}, "run_times": {"this_property": ["Our DFT code, r²SCAN single point with Bader charges (10 atoms, 676 k-points): 25 s on 4 vCPUs (AMD EPYC)."]}}